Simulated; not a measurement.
{"property": "adsorption energy", "adsorbate": "GaEt3", "adsorbate_name": "triethylgallium", "adsorbate_formula": "C6H15Ga", "surface": "bare monoclinic HfO₂(-111)", "series": ["Adsorption of compounds of Ga on bare monoclinic HfO₂(-111), changing the ligands", "Adsorption of GaEt3 on bare oxides, changing the oxide", "Adsorption of GaEt3 on monoclinic HfO₂(-111), changing how the surface is ended"], "definition": "The energy of the slab with one adsorbate, less those of the relaxed clean slab and the free adsorbate, so that a negative one means binding. It has no zero-point, thermal or spin–orbit term.", "method": "Plane-wave PAW DFT, with a dipole correction and Gaussian smearing of 0.01 eV, extrapolated to none. r²SCAN+rVV10 relaxed the slabs at a cutoff of 570 eV with the Γ point. rev-vdW-DF2, RPBE-D3, HSE06-D3 and ωB97M-V are self-consistent single points on those structures, at 510 eV (570 for ωB97M-V). D3 is the dftd3 library's, with zero damping for RPBE and Becke–Johnson damping for HSE06. The free adsorbate is in a box, at Γ, relaxed from a conformer that the learned potential OrbMol chose. The DFT code's cutoffs are the middle of a smooth edge, and its single points have its search for lower electronic states. The slab's runs have no spin, and that with the adsorbate was tested for a magnetic state.", "slab": "The slab was cut from the bulk crystal, with 3 trilayers, of which the lowest is held. Its back is bare and relaxed. Its cell has 72 O and 36 Hf, and one adsorbate on one side, which is 0.76 per nm².", "search": "The learned potential PET-MAD with D3 and another learned potential proposed poses from 240 starts and 48 further moves. DFT took a few steps in 10 trials, and went on to relax 4. The search was for the whole molecule, and didn't look for its reactions, whose products may lie much lower. Starts were put in contact, so a barrier may lie between the gas and a structure here.", "known_errors": "Against 25 measured energies of small molecules on bare MgO, TiO₂ and ZnO, r²SCAN+rVV10 passed our check. It missed them by 0.12 eV on average (20% of their mean), always binding too strongly, and changes between like cases by 0.08 eV (23%). The other methods' errors in the energies were 9% in rev-vdW-DF2, 17% in RPBE-D3, 24% in HSE06-D3 and 19% in ωB97M-V. None of those adsorbates had Ga, so this case counts as unchecked. In 76 adsorptions of molecules on silicon and, less often, its oxide and nitride, mostly weak ones, the mean differences from our values corrected to CCSD(T) were 8% (0.05 eV) for r²SCAN+rVV10, 10% for rev-vdW-DF2, 12% for ωB97M-V, 15% for RPBE-D3 and 17% for HSE06-D3. In 70 random cases, two searches that were at least as thorough as this one differed by over 0.05 eV in five (by up to 1.2 eV, or about 50%), and in a sixth only one of them found a minimum with the molecule whole. So a lower structure is missed in a few per cent or more. In 25 cases, 1.3 to 2 times the area moved the energy by 0.02 eV on average (1%), and 0.19 at most. In 27 cases on nine crystalline faces, a slab half as thick again moved it by 0.01 eV on average (1%) and 0.08 at most, but on rutile TiO₂(110) the thickness moved it by up to 0.3 eV (12%).", "adsorption_energy_eV": {"r²SCAN+rVV10": -1.91, "rev-vdW-DF2": -1.46, "RPBE-D3": -1.43, "HSE06-D3": -2.03, "ωB97M-V": -1.96}, "agreement": "The 5 functionals agree on the sign. They span 0.60 eV, or 31% of r²SCAN+rVV10's value.", "log10_of_the_desorption_rate_per_s": {"about": "Only an estimate, which takes the binding energy for the barrier. Its prefactor of 1e16 per second is assumed, and could be off by two or three powers of ten. Each 0.1 eV of error in the energy is about another, and r²SCAN+rVV10 mostly binds too strongly, so the true rate is probably higher, and may lie outside the range. A reaction may come first.", "150 °C": {"r²SCAN+rVV10": -7, "range_over_the_functionals": [-8, -1]}, "300 °C": {"r²SCAN+rVV10": -1, "range_over_the_functionals": [-2, 3]}}, "in_r²SCAN+rVV10": {"geometry": {"about": "A bond here is a distance within 0.4 Å of the sum of two covalent radii, or 0.3 Å with H.", "binding": "Its Ga is bonded to 1 O of the surface; 1 of its C is bonded to 1 Hf of the surface; 1 of its H is bonded to 1 Hf of the surface.", "bonds_to_the_surface": {"adsorbate Ga (which had bonds to 3 C) to surface O (which had bonds to 2 Hf)": {"ang": [1.94], "bond_index_ICOBI": [0.5]}, "adsorbate C (which had bonds to 1 C, 2 H and 1 Ga) to surface Hf (which had bonds to 6 O)": {"ang": [2.78], "bond_index_ICOBI": [0.18]}, "adsorbate H (which had bonds to 1 C) to surface Hf (which had bonds to 6 O)": {"ang": [2.35], "bond_index_ICOBI": [0.05]}}, "height_of_its_lowest_C_over_the_outermost_O_ang": 1.79, "its_most_changed_bonds_free_and_adsorbed_ang": {"Ga–C": [[1.971, 2.076], [1.971, 2.004], [1.971, 1.984]]}, "angles_free_and_adsorbed_deg": {"at its bonded Ga": [[119.9, 120.0, 120.0], [111.7, 115.4, 119.1]]}, "largest_move_in_the_slab_but_for_H_ang": {"O": 0.17}, "shortest_distance_to_its_periodic_images_ang": 4.61}, "parts_of_the_energy_eV": {"straining_the_slab": 0.31, "straining_the_adsorbate": 0.59, "between_its_periodic_images_without_the_slab": 0.0, "joining_the_two_in_those_shapes": -2.81}, "rVV10's_term_within_the_whole_eV": -0.68, "bader_charges_e": {"net_on_the_adsorbate's_atoms": -0.03, "at_its_closest_bonds_before_and_after": {"adsorbate Ga (which had bonds to 3 C)": [1.26, 1.42], "surface O (which had bonds to 2 Hf)": [-1.25, -1.32], "adsorbate C (which had bonds to 1 C, 2 H and 1 Ga)": [-0.36, -0.42], "adsorbate H (which had bonds to 1 C)": [-0.02, -0.09]}}, "dipole_of_the_free_adsorbate_debye": 0.01, "shift_of_the_vacuum_level_on_adsorption_eV": -0.05, "other_relaxed_structures": [{"binding": "Its Ga is bonded to 1 O of the surface.", "closest_bonds": ["adsorbate Ga (which had bonds to 3 C) to surface O (which had bonds to 2 Hf), 1.97 Å"], "energy_from_the_same_zero_eV": -1.89}], "structure": {"about": "In Å, from the slab's nearest atom, with z along the outward normal.", "cell_ang": [[11.87, 0.0, 0.0], [-4.945, 11.033, 0.0], [0.0, 0.0, 30.0]], "adsorbate": ["Ga -0.55 -0.28 1.84", "C 0.47 -3.05 1.80", "C -0.83 -2.26 1.95", "H 0.30 -4.13 1.64", "H 1.09 -2.67 0.98", "H 1.09 -2.96 2.69", "H -1.31 -2.53 2.90", "H -1.57 -2.56 1.19", "C 1.57 1.72 2.17", "C 0.90 0.56 2.91", "H 0.86 2.53 1.96", "H 2.40 2.15 2.73", "H 1.97 1.38 1.21", "H 1.64 -0.21 3.14", "H 0.51 0.90 3.87", "C -2.12 2.23 2.56", "C -2.28 0.87 1.87", "H -1.60 2.11 3.51", "H -1.53 2.92 1.96", "H -3.08 2.71 2.76", "H -3.03 0.98 1.06", "H -2.84 0.19 2.53"], "nearest_atoms_of_the_slab": ["O 0.00 0.00 0.00", "Hf -1.64 0.95 -0.83", "O -2.75 2.85 -0.48", "Hf -2.21 -3.00 -1.14", "O -2.78 -0.98 -0.59", "O -0.20 -2.41 -1.28", "O 3.49 2.73 -0.56", "Hf 0.93 -4.21 -1.42", "O -0.96 -4.74 -0.90", "O 2.87 -0.87 -0.45", "O 2.82 -4.62 -0.55", "O -0.31 2.59 -0.88", "Hf 1.05 -0.80 -1.51", "O 2.03 1.13 -1.93", "O -3.40 -4.55 -0.44", "Hf 1.60 3.13 -1.41", "O -3.43 1.03 -2.12", "Hf 4.07 0.68 -1.15", "O 2.17 -2.65 -2.14", "Hf -4.66 -0.55 -1.44", "Hf -1.54 4.37 -1.15", "Hf 4.03 -2.76 -0.88", "Hf -4.60 2.93 -1.42", "O -5.78 1.25 -1.15", "O -0.73 -7.30 0.01"]}}, "orbital_levels_from_the_vacuum_eV": {"about": "A thin slab's edges differ from a thick crystal's, and may be those of either face. An empty level within 1.2 eV of the vacuum is left out.", "r²SCAN+rVV10": {"clean_slab_over_the_whole_zone": {"highest_filled": -6.84, "lowest_empty": -2.36}, "free_adsorbate": {"highest_filled": -5.84}, "clean_slab_on_the_mesh": {"highest_filled": -6.86, "lowest_empty": -2.3}, "with_the_adsorbate_on_the_mesh": {"highest_filled": -5.75, "lowest_empty": -2.27, "shares_of_those_on_the_adsorbate": [0.93, 0.01]}}, "HSE06": {"clean_slab_over_the_whole_zone": {"highest_filled": -7.52, "lowest_empty": -1.91}, "free_adsorbate": {"highest_filled": -6.43}, "with_the_adsorbate_on_the_mesh": {"highest_filled": -6.29, "lowest_empty": -1.86, "shares_of_those_on_the_adsorbate": [0.94, 0.01]}}}, "runs_below": "They are those on the slab with its adsorbate, and any that ran out of memory. The references' had like inputs, and are left out with their warnings. The first steps were stopped after six on purpose, which the DFT code can call a failure.", "run_times": ["relaxations with a learned potential, and not DFT (130 atoms): 32 s on one shared H100.", "search for poses with the learned potential PET-MAD-S 1.6.0 and D3 (130 atoms): 1,844 s on 16 vCPUs (AMD EPYC).", "r²SCAN+rVV10 first steps from several poses in the DFT code, 3 runs (130 atoms): 447 to 892 s each on 8 vCPUs (AMD EPYC).", "r²SCAN+rVV10 relaxation, 4 runs (130 atoms): 277 to 632 s each on 8 vCPUs (AMD EPYC).", "run in the DFT code that needed more memory, 2 runs: 254 to 324 s each on 8 vCPUs (AMD EPYC).", "r²SCAN+rVV10 single point, 2 runs (130 atoms): 136 to 326 s each on 16 vCPUs (AMD EPYC).", "rev-vdW-DF2 and RPBE single points (130 atoms): 111 s on 8 vCPUs (AMD EPYC).", "HSE06 single point (130 atoms): 17 s on one H200.", "ωB97M-V single point (130 atoms): 34 s on one H200."]}